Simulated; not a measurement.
{"formula": "Ba3InPu2O9", "space_group": "P1", "property": "relaxed structure and formation energy", "method": {"name": "r²SCAN+U (U = 1 eV on Pu)", "program": "dft", "known_error": "On 18 oxides and halides of Np and Pu in our tests, each left out of the fit of its elements' energies, it missed measured formation enthalpies by 0.04 eV per atom on average, but, partly against estimated enthalpies, it put some halides 0.05 to 0.27 too low. Its competing phases and elements may have used any of our builds. Put on one zero, their energies agreed within 0.13 meV per atom in nine of ten, but about one magnetic run in fifty ended in another state."}, "notes": ["A learned potential took the relaxation's first steps, and DFT finished it. No distortion of lower symmetry was looked for, except any that an order of spins or orbitals brings, so the crystal may be unstable against one.", "The values with spin–orbit coupling rest on a further run, with no atom moved and the spins started along c. All the others leave it out.", "The hull is built from a list of measured and predicted phases of these elements, in the same method. Most of those were relaxed by a learned potential and then loosely by DFT, which in a few left the potential's cell as it was.", "The energies of the metals with a U, and of O₂, F₂ and Cl₂, each have a shift that is fitted to measured formation enthalpies.", "The density takes Pu's mass number as 244.", "A label such as Ba1 counts that element's sites, in the structure's order.", "The formation energy is relative to bcc Ba, tetragonal In, Pu's fitted energy and O₂'s fitted energy.", "The moments on plutonium are the spins alone, without the orbital moment, which opposes the spin and is usually as large or larger. The real moments on plutonium, and their order, may be quite different, or they may vanish.", "Plutonium has no stable isotope, so this crystal is radioactive.", "Its gap is called direct or indirect in the zone of the magnetic cell, which is twice as large as the crystal's primitive cell and folds its bands.", "The formation energy isn't corrected for spin–orbit coupling.", "In our tests on NpO₂ and PuO₂, the gap in r²SCAN+U was 0.9 to 1.4 eV too narrow (against the measured gaps in McCleskey et al., J. Appl. Phys. 113, 013515, 2013).", "r²SCAN+U can choose the wrong magnetic order, or give one to a crystal that really has none.", "With a U, an order of the f orbitals can distort a crystal far more than it really does."], "caution": "Some of these results are doubtful; see the notes after them.", "structure": {"cell": {"a": 6.086, "b": 6.101, "c": 7.527, "alpha": 89.98, "beta": 89.94, "gamma": 60.1}, "sites": [["Ba", "1a", 0, 0, 0], ["Ba", "1a", 0.3305, 0.3362, 0.35], ["Ba", "1a", 0.6683, 0.6652, 0.6926], ["In", "1a", 0.3346, 0.3338, 0.848], ["Pu", "1a", 0.6653, 0.6685, 0.176], ["Pu", "1a", 0.9964, 0.0025, 0.5191], ["O", "1a", 0.0118, 0.5144, 0.0284], ["O", "1a", 0.1499, 0.668, 0.6857], ["O", "1a", 0.181, 0.1543, 0.6843], ["O", "1a", 0.3187, 0.8101, 0.3248], ["O", "1a", 0.4985, 0.9896, 0.0084], ["O", "1a", 0.5348, 0.4772, 0.0105], ["O", "1a", 0.6638, 0.1873, 0.6831], ["O", "1a", 0.7814, 0.8688, 0.3494], ["O", "1a", 0.8444, 0.3515, 0.3504]], "relaxed_in": "r²SCAN+U (U = 1 eV on Pu)", "before_relaxation": {"source": "a calculated one from the Alexandria database", "space_group": "P-3m1", "cell": {"a": 6.138, "c": 7.55}, "sites": [["Ba", "1a", 0, 0, 0], ["Ba", "2d", "1/3", "2/3", 0.3454], ["In", "1b", 0, 0, 0.5], ["Pu", "2d", "1/3", "2/3", 0.8309], ["O", "3e", 0.5, 0, 0], ["O", "6i", 0.1681, 0.8319, 0.6676]]}}, "values": {"formation_energy_eV_per_atom": -3.046, "energy_above_hull_meV_per_atom": 18, "band_gap_eV": 1.32, "gap_is_direct": true, "least_direct_gap_eV": 1.32, "density_g_per_cm3": 7.94, "volume_Å3_per_atom": 16.15, "magnetic_order": "antiferromagnetic", "kind_of_order_is_decided_in_this_method": false, "net_moment_μB_per_formula_unit": 0.0, "band_gap_with_spin_orbit_eV": 1.27, "dimensions_of_bonding": 3, "is_polar": true, "nearest_neighbours_Å": {"Pu–O": 2.11, "In–O": 2.14, "Ba–O": 2.8}, "neighbours": {"Ba1, Ba2 and Ba3": "12 O at 2.80 to 3.33 Å [BaO₁₂ cuboctahedron]", "In": "6 O at 2.14 to 2.19 Å [InO₆ octahedron, angles 84 to 96°]", "Pu1": "6 O at 2.11 to 2.15 Å [PuO₆ octahedron]", "Pu2": "6 O (1 at 2.15, 2 at 2.17 and 3 at 2.25 Å) [PuO₆ octahedron, angles 87 to 95°]", "O1, O2, O3, O5, O6 and O7": "1 Pu at 2.11 to 2.17 Å, 1 In at 2.14 to 2.19 Å and 4 Ba at 2.88 to 3.23 Å", "O4, O8 and O9": "2 Pu at 2.13 to 2.25 Å (166 to 172° apart) and 4 Ba at 2.80 to 3.33 Å"}, "shortest_distances_of_other_pairs_Å": {"Ba–Pu": 3.62, "Ba–In": 3.69}, "lowest_mixture_of_other_formulas": [{"formula": "Ba2InPuO6", "space_group": "I4/m", "share_of_atoms": 0.667, "formation_energy_eV_per_atom": -2.906, "structure_is_from": "Alexandria"}, {"formula": "BaPuO3", "space_group": "Pnma", "share_of_atoms": 0.333, "formation_energy_eV_per_atom": -3.381, "structure_is_from": "the Materials Project"}], "energy_above_that_mixture_meV_per_atom": 18}, "notes_on_the_results": {"notes": ["The lowest orders lie so close that the rougher and the final runs rank them differently, so the kind of order isn't decided.", "The crystal's relaxation began in space group P-3m1 with 15 atoms in the primitive cell, and didn't keep that symmetry.", "Through their 12 O, Ba1 and Ba3 each share faces with 6 Ba, 3 In and 5 Pu, and corners with 12 Ba. Through its 12 O, Ba2 shares faces with 6 Ba, 2 In and 6 Pu, and corners with 12 Ba. Through its 6 O, In shares faces with 8 Ba, and corners with 6 Pu. Through its 6 O, each Pu shares faces with 8 Ba, and corners with 3 In and 3 Pu (Pu–O–Pu 166 to 172°).", "Another structure of this formula, one from Alexandria in space group P3m1, lies 2 meV per atom above the crystal, which counts as a tie, and has nearly the same volume.", "Occupations of the f shells' natural orbitals, out of 1 for each spin, with U = 1 eV on Pu: Pu1, majority 0.99 × 3, 0.33, 0.32, 0.30, 0.00 and minority 0.21 × 2, 0.20, 0.08 × 2, 0.07, 0.00; Pu2, majority 0.99 × 2, 0.98 × 2, 0.17, 0.16, 0.12 and minority 0.13, 0.12 × 2, 0.05 × 3, 0.00. These 5f orbitals are found without spin–orbit coupling, which would mix them, so the real states are combinations of them.", "The electrons with a U may settle in several states, and this is the lowest that a search found in this cell. The orbitals with a U have less symmetry than the starting structure, and the atoms were free to follow."]}, "run_times": {"relaxation_and_ground_state": ["The learned potential PET-OMat, first guess at the structure, which DFT may not use (15 atoms): 8 s on 4 vCPUs (AMD EPYC).", "r²SCAN+U single point, 15 runs (15 atoms, spin-polarised): from 22 s to 5.3 min (both of those: 36 k-points) on 4 vCPUs, summing to 35 min.", "r²SCAN+U single point, 12 runs (spin-polarised): from 24 s (30 atoms, 12 k-points, light settings) to 10 min (60 atoms, 16 k-points, light settings) on 16 vCPUs (Intel Xeon), summing to 26 min.", "r²SCAN+U search for the lowest filling of the orbitals, 4 runs (spin-polarised, light settings): from 4.6 min (15 atoms, 12 k-points) to 7.3 min (30 atoms, 6 k-points) on 4 vCPUs, summing to 25 min.", "r²SCAN+U relaxation, 8 runs (spin-polarised): from 59 s (15 atoms, 81 k-points, 2 steps) to 1.8 h (30 atoms, 96 k-points, 15 steps) on 16 vCPUs, summing to 2.2 h.", "r²SCAN+U relaxation, unconverged, 2 runs (15 atoms, spin-polarised, 30 steps): 17 min (81 k-points) and 46 min (48 k-points) on 16 vCPUs (Intel Xeon).", "r²SCAN+U relaxation, unfinished (60 atoms, 48 k-points, spin-polarised): 5.8 h on 16 vCPUs (Intel Xeon).", "r²SCAN+U relaxation, with its SCF unconverged (15 atoms, 48 k-points, spin-polarised, 2 steps): 5.2 min on 16 vCPUs (Intel Xeon).", "r²SCAN+U single point with band energies, 3 runs (30 atoms, spin-polarised): from 3.0 min (12 k-points, bands at 12 k-points) to 14 min (96 k-points, bands at 80 k-points) on 16 vCPUs (Intel Xeon), summing to 30 min.", "r²SCAN+U+SOC single point with band energies (30 atoms, 12 k-points, bands at 12 k-points): 11 min on 16 vCPUs (Intel Xeon).", "Together these used 167 vCPU-hours."]}}